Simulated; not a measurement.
{"formula": "BaNiScSe3", "space_group": "P-1", "property": "band gap", "method": {"name": "HSE06, without phonons or spin–orbit coupling", "program": "dft", "known_error": "In our tests on 44 magnetic insulators of 3d metals, HSE06 missed the measured gap, mostly an edge of absorption, by 0.7 eV on average, and was usually too wide."}, "notes": ["Whether the gap is direct is judged in the zone of the magnetic cell, which is twice as large as the crystal's primitive cell and folds its bands.", "HSE06 can open a false gap in a magnetic chalcogenide, pnictide or intermetallic compound of V, Cr, Fe, Co or Ni that is really a metal, or make a real gap far too wide: in one of our tests three times the measured one.", "The remaining notes are on the crystal's structure and ground state.", "r²SCAN's large moments can open a gap in a chalcogenide or pnictide of Fe, Co or Ni that is really a metal, as FeSe is, though a real gap may also be over twice as wide.", "r²SCAN+rVV10 can choose the wrong magnetic order, or give one to a crystal that really has none."], "structure": {"cell": {"a": 3.994, "b": 8.522, "c": 9.06, "alpha": 72.55, "beta": 89.6, "gamma": 89.71}, "sites": [["Ba", "2i", 0.2423, 0.2956, 0.2477], ["Ni", "2i", 0.2128, 0.4258, 0.5802], ["Sc", "2i", 0.2446, 0.8224, 0.1549], ["Se", "2i", 0.2533, 0.9594, 0.8413], ["Se", "2i", 0.2548, 0.3873, 0.8617], ["Se", "2i", 0.2689, 0.7233, 0.4626]], "relaxed_in": "r²SCAN+rVV10", "starting_structure": "a calculated one from the Alexandria database"}, "values": {"band_gap_eV": 1.21, "gap_type": "direct", "least_direct_gap_eV": 1.21}, "ground_state": {"method": "r²SCAN+rVV10", "program": "dft", "energy_above_hull_meV_per_atom": 37, "band_gap_eV": 0.53, "magnetic_order": "antiferromagnetic"}, "notes_on_the_results": {"notes": ["The remaining notes are on the crystal's structure and ground state.", "The crystal's relaxation began in space group P2_1/m with 12 atoms in the primitive cell, and didn't keep that symmetry."]}, "run_times": {"this_property": ["HSE06 single point with band energies (24 atoms, 18 k-points, bands at 6 k-points, spin-polarised): 75 s on 32 vCPUs (AMD EPYC)."]}}